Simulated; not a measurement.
{"material": "amorphous SiO₂/largely crystalline HfO₂ with an oxide layer of 50% W and 50% Zr", "family": "dipole layers between amorphous silica and largely crystalline hafnia", "design": {"dopant": "W", "codopant": "Zr", "share": 50}, "added_cations_1e14_per_cm2": {"W": 3.63, "Zr": 3.63}, "method": "Learned potentials made this structure. NEP89 quenched the two films, and PET-MAD relaxed them, and then, with every mass set to 25 u, melted the middle of the stack at 5000 K, held it at 3200 K for 4.5 ps, cooled it to 1400 K in 9 ps and then to 100 K, and relaxed it. r²SCAN at 500 eV (PAW, Γ point, dipole correction) then relaxed it for up to 12 steps, towards 0.12 eV/Å. Atoms tagged 0 stayed where the potentials put them, and those tagged 2 moved as one body. The undoped stacks' and crystalline oxides' values were calculated beforehand in the DFT code, with the same PAW files. A threshold shift is the vacuum step of a blank, which is the same stack with a layer of HfO₂, less this stack's.", "check_against_measurements": "This method missed its check: for six elements, differences between mean shifts were 0.32 V off, where 0.25 was allowed and predicting no change gives 0.44. That supports a large change's direction, and not its size. The other quantities are unchecked. No measured shift was compared for W. No measured shift was compared for Zr.", "limits": "There is no silicon channel, gate metal or fixed charge, and the layer was put at the interface by hand. The potentials have no explicit long-range electrostatics. PET-MAD's energies favour large dipoles more than r²SCAN's do, so it probably exaggerates differences between layers. The slab's free faces can set its gap. The melt's height is fixed by an assumed volume for each oxide, which the added thickness mostly repeats.", "note": "This is one small glass. Its step scatters from glass to glass by 0.6 to 1.2 V, depending on the layer, so only the mean of many is a prediction. A state's shares are as the DFT code divides it among the atoms, and another division would give other shares.", "zero_of_the_shifts": "The blank only adds HfO₂ to HfO₂, which should shift nothing, yet its vacuum step lies 0.26 ± 0.05 V from that of the stack with no layer, for an unknown cause. So the zero of these shifts is unsure by about that much, and those from the blank were mostly more negative than the measured ones. This layer's mean shift is negative from the blank and positive from the stack with no layer, so the calculation doesn't show which way it moves a threshold.", "threshold_shift_of_all_cells_V": {"mean": -0.053, "standard_error": 0.065, "cells": 128, "mean_from_the_stack_with_no_layer": 0.211}, "r2SCAN": {"vacuum_step_hafnia_less_silica_eV": -1.332, "slab_gap_eV": 2.992, "highest_filled_state_shares": {"O": 0.95, "Si": 0.0, "Hf": 0.05, "W": 0.0, "Zr": 0.0}, "lowest_empty_state_shares": {"O": 0.38, "Si": 0.0, "Hf": 0.04, "W": 0.55, "Zr": 0.02}, "threshold_shift_V": -0.295, "largest_force_left_eV_per_angstrom": 0.046, "dopants": {"W": {"effective_coordination_number": 4.84, "oxygen_bond_angstrom": 1.861, "share_of_its_oxygens_on_Si": 0.05, "share_of_its_oxygens_on_Hf": 0.65}, "Zr": {"effective_coordination_number": 5.12, "oxygen_bond_angstrom": 2.053, "share_of_its_oxygens_on_Si": 0.3, "share_of_its_oxygens_on_Hf": 0.55}}, "Si_O_Si_bridges": 44, "oxygens_on_one_Si": 8, "O_O_bonds": 0}, "structure_from_the_learned_potentials": {"cell_angstrom": [10.5, 10.5, 30.0], "elements": "O O O Si O Si Si Si O O O O O O Si O Si Si O O O O O O Si O Si O O Si Si Si O Si O O O Si Si O O O O O O O O Si O O O Si O Si O O O O O O Si O Si O Si O Si O Si O Si O O O O O O O Hf O O O O O O Hf Hf Hf O Hf O Hf O O Hf O O O O O O O O O O Hf O O Hf O O O O Hf O Hf Hf O O O O Hf O Hf O O Hf O O O Hf Hf O O Hf Hf Hf Hf O Hf Hf O O Hf W O W O O O O O W O O O Zr O Zr O O O Zr O Zr O O O W O O O", "tags": "1010001111111110011110001100010101011111001110111010111000000010011100001121121121221222111112221212112112221122111122222121122111112122222122211111111111111111111111111111", "positions_angstrom": [[2.769, 5.431, 18.381], [4.009, 0.845, 5.766], [2.082, 9.599, 11.963], [4.506, 9.771, 5.881], [3.148, 3.468, 6.233], [2.521, 4.906, 6.83], [3.512, 4.952, 9.784], [9.162, 4.703, 9.934], [10.333, 8.515, 14.868], [8.108, 10.024, 12.926], [10.438, 0.678, 12.372], [8.915, 7.389, 12.566], [2.394, 5.791, 10.542], [6.59, 7.645, 11.227], [3.03, 2.05, 10.983], [4.399, 2.02, 8.126], [7.486, 9.611, 6.072], [5.27, 1.29, 9.348], [2.971, 8.005, 17.484], [1.775, 1.184, 10.353], [8.461, 0.729, 10.61], [7.993, 0.663, 5.931], [10.472, 0.589, 6.316], [8.596, 8.468, 5.658], [2.243, 8.172, 11.2], [4.069, 6.786, 15.451], [9.773, 7.464, 6.214], [3.448, 8.718, 5.17], [9.188, 4.302, 8.343], [1.461, 0.581, 11.868], [3.411, 1.947, 6.829], [8.27, 2.617, 14.399], [0.634, 7.739, 5.324], [8.826, 0.767, 12.173], [2.069, 1.305, 7.487], [3.878, 7.936, 10.919], [1.398, 7.172, 12.21], [8.227, 7.363, 11.091], [1.223, 5.644, 11.642], [8.698, 3.262, 10.48], [2.666, 6.396, 6.122], [0.243, 10.16, 8.711], [9.151, 8.366, 10.153], [3.158, 3.486, 10.315], [8.17, 5.922, 10.312], [9.349, 5.873, 6.141], [5.716, 10.21, 9.493], [9.305, 7.47, 14.169], [1.342, 8.17, 9.836], [8.902, 1.745, 8.209], [6.612, 2.174, 9.348], [9.834, 4.478, 6.855], [4.921, 5.543, 10.354], [8.184, 1.981, 9.624], [0.011, 5.162, 10.684], [1.863, 9.152, 7.01], [10.144, 7.732, 7.791], [6.03, 9.548, 5.3], [9.42, 3.087, 6.05], [0.948, 4.583, 7.004], [9.185, 1.55, 6.609], [3.348, 5.159, 8.187], [5.246, 7.144, 10.411], [7.209, 9.273, 7.635], [2.166, 7.961, 5.896], [4.482, 1.416, 10.752], [10.434, 8.607, 9.146], [6.146, 1.843, 17.18], [1.078, 0.036, 7.371], [4.611, 9.432, 7.479], [5.838, 8.989, 8.433], [5.655, 7.423, 8.822], [2.882, 4.157, 20.557], [2.699, 4.364, 15.461], [1.652, 4.275, 24.778], [7.506, 9.906, 16.841], [7.512, 0.951, 19.256], [4.091, 0.766, 24.828], [1.504, 2.616, 20.63], [8.671, 5.904, 20.415], [1.687, 2.528, 22.821], [4.744, 4.546, 17.137], [1.651, 0.775, 24.774], [6.904, 7.77, 24.779], [0.396, 4.239, 21.155], [5.529, 4.269, 23.305], [0.281, 4.272, 23.302], [8.197, 6.018, 24.402], [8.436, 3.011, 17.521], [9.214, 4.23, 19.325], [0.279, 2.834, 18.987], [1.626, 5.902, 20.482], [7.856, 7.95, 14.917], [4.094, 4.268, 24.829], [5.528, 0.767, 23.306], [9.342, 0.771, 24.83], [2.473, 1.788, 18.696], [1.689, 9.52, 22.82], [6.911, 4.316, 19.08], [9.345, 4.27, 24.828], [0.881, 0.733, 21.065], [0.428, 7.626, 21.162], [9.66, 2.523, 23.012], [3.252, 9.976, 19.674], [8.61, 2.971, 20.637], [8.195, 9.518, 24.404], [9.665, 9.523, 23.015], [4.412, 2.518, 23.015], [6.966, 9.562, 20.636], [2.865, 7.551, 20.428], [6.939, 6.021, 22.819], [9.663, 6.02, 23.009], [5.101, 6.286, 19.359], [6.7, 3.995, 16.83], [5.854, 7.896, 21.18], [6.735, 6.094, 20.61], [8.194, 2.52, 24.405], [4.414, 9.517, 23.012], [6.94, 9.514, 22.821], [6.904, 4.272, 24.775], [1.653, 7.769, 24.772], [0.884, 8.443, 16.66], [1.69, 6.017, 22.816], [9.562, 7.679, 19.49], [9.497, 7.868, 17.4], [4.414, 6.018, 23.012], [0.278, 0.774, 23.305], [5.97, 0.759, 21.263], [1.368, 6.357, 16.196], [5.694, 4.336, 21.203], [1.588, 9.335, 20.593], [4.391, 0.76, 18.588], [9.345, 7.768, 24.825], [4.97, 2.446, 19.463], [0.281, 7.769, 23.3], [5.532, 7.767, 23.305], [2.945, 6.017, 24.401], [2.944, 2.52, 24.403], [4.094, 7.767, 24.829], [6.72, 2.57, 20.681], [2.945, 9.516, 24.402], [6.937, 2.518, 22.822], [6.901, 0.769, 24.775], [4.283, 8.115, 19.076], [3.098, 5.704, 16.521], [7.08, 3.56, 14.923], [7.849, 1.139, 17.504], [7.594, 5.72, 16.821], [8.114, 1.223, 15.314], [0.217, 5.856, 19.08], [5.335, 9.394, 14.606], [0.727, 8.855, 18.86], [0.928, 1.596, 17.559], [5.432, 8.037, 17.124], [2.5, 1.721, 12.525], [2.515, 8.852, 15.161], [4.435, 4.409, 19.226], [0.979, 2.784, 16.314], [7.296, 9.887, 14.684], [8.871, 9.292, 20.471], [1.377, 0.021, 16.815], [8.15, 2.069, 12.878], [7.472, 7.618, 17.083], [1.312, 4.676, 12.919], [0.614, 4.591, 14.76], [9.708, 0.854, 17.692], [9.728, 3.236, 14.561], [7.434, 7.65, 19.125], [4.122, 8.832, 15.88], [9.737, 5.975, 14.555], [5.597, 9.712, 19.082], [4.098, 10.429, 16.778]]}, "structure_after_r2SCAN": {"cell_angstrom": [10.5, 10.5, 30.0], "elements": "O O O Si O Si Si Si O O O O O O Si O Si Si O O O O O O Si O Si O O Si Si Si O Si O O O Si Si O O O O O O O O Si O O O Si O Si O O O O O O Si O Si O Si O Si O Si O Si O O O O O O O Hf O O O O O O Hf Hf Hf O Hf O Hf O O Hf O O O O O O O O O O Hf O O Hf O O O O Hf O Hf Hf O O O O Hf O Hf O O Hf O O O Hf Hf O O Hf Hf Hf Hf O Hf Hf O O Hf W O W O O O O O W O O O Zr O Zr O O O Zr O Zr O O O W O O O", "tags": "1010001111111110011110001100010101011111001110111010111000000010011100001121121121221222111112221212112112221122111122222121122111112122222122211111111111111111111111111111", "positions_angstrom": [[2.617, 4.876, 18.221], [4.009, 0.845, 5.766], [2.094, 9.545, 11.962], [4.506, 9.771, 5.881], [3.148, 3.468, 6.233], [2.521, 4.906, 6.83], [3.485, 4.92, 9.778], [9.119, 4.661, 9.92], [10.262, 8.137, 14.761], [8.116, 9.731, 12.746], [10.404, 0.538, 12.289], [8.935, 7.147, 12.431], [2.336, 5.76, 10.479], [6.568, 7.59, 11.219], [2.998, 2.019, 10.979], [4.399, 2.02, 8.126], [7.486, 9.611, 6.072], [5.259, 1.285, 9.353], [2.889, 7.378, 17.294], [1.778, 1.123, 10.329], [8.47, 0.603, 10.483], [7.993, 0.663, 5.931], [10.472, 0.589, 6.316], [8.596, 8.468, 5.658], [2.227, 8.115, 11.202], [3.99, 6.272, 15.25], [9.773, 7.464, 6.214], [3.448, 8.718, 5.17], [9.188, 4.302, 8.343], [1.445, 0.509, 11.833], [3.411, 1.947, 6.829], [8.157, 2.263, 14.263], [0.634, 7.739, 5.324], [8.796, 0.53, 12.046], [2.069, 1.305, 7.487], [3.856, 7.89, 10.902], [1.411, 7.095, 12.214], [8.189, 7.275, 11.002], [1.187, 5.594, 11.599], [8.715, 3.204, 10.484], [2.666, 6.396, 6.122], [0.243, 10.16, 8.711], [9.116, 8.318, 10.118], [3.112, 3.46, 10.315], [8.071, 5.856, 10.205], [9.349, 5.873, 6.141], [5.703, 10.203, 9.499], [9.252, 7.111, 14.029], [1.307, 8.153, 9.853], [8.902, 1.745, 8.209], [6.606, 2.16, 9.372], [9.834, 4.478, 6.855], [4.891, 5.511, 10.349], [8.179, 1.936, 9.618], [-0.065, 5.197, 10.665], [1.863, 9.152, 7.01], [10.144, 7.732, 7.791], [6.03, 9.548, 5.3], [9.42, 3.087, 6.05], [0.948, 4.583, 7.004], [9.185, 1.55, 6.609], [3.348, 5.159, 8.187], [5.223, 7.108, 10.394], [7.209, 9.273, 7.635], [2.166, 7.961, 5.896], [4.465, 1.414, 10.757], [10.417, 8.603, 9.142], [6.052, 1.383, 16.962], [1.078, 0.036, 7.371], [4.611, 9.432, 7.479], [5.838, 8.989, 8.433], [5.655, 7.423, 8.822], [2.753, 3.598, 20.392], [2.598, 3.924, 15.267], [1.53, 3.714, 24.555], [7.383, 9.45, 16.586], [7.429, 0.413, 19.029], [3.969, 0.205, 24.605], [1.375, 2.066, 20.41], [8.55, 5.383, 20.197], [1.565, 1.967, 22.598], [4.614, 4.069, 16.968], [1.529, 0.214, 24.551], [6.782, 7.208, 24.556], [0.254, 3.695, 20.919], [5.407, 3.708, 23.082], [0.158, 3.71, 23.079], [8.075, 5.457, 24.179], [8.322, 2.546, 17.337], [9.124, 3.696, 19.136], [0.174, 2.3, 18.763], [1.509, 5.358, 20.257], [7.779, 7.563, 14.723], [3.972, 3.707, 24.606], [5.406, 0.206, 23.083], [9.22, 0.21, 24.607], [2.376, 1.271, 18.515], [1.567, 8.958, 22.597], [6.802, 3.824, 18.894], [9.222, 3.709, 24.605], [0.774, 0.183, 20.848], [0.309, 7.07, 20.94], [9.538, 1.962, 22.789], [3.139, 9.418, 19.463], [8.491, 2.419, 20.416], [8.073, 8.957, 24.181], [9.543, 8.962, 22.792], [4.29, 1.957, 22.792], [6.87, 9.008, 20.413], [2.745, 7.006, 20.234], [6.817, 5.459, 22.596], [9.541, 5.459, 22.786], [4.963, 5.722, 19.174], [6.585, 3.569, 16.683], [5.715, 7.351, 20.948], [6.613, 5.54, 20.394], [8.072, 1.959, 24.182], [4.292, 8.956, 22.789], [6.818, 8.953, 22.598], [6.781, 3.711, 24.552], [1.531, 7.208, 24.549], [0.809, 7.933, 16.51], [1.568, 5.456, 22.593], [9.437, 7.142, 19.283], [9.385, 7.372, 17.215], [4.292, 5.456, 22.789], [0.156, 0.212, 23.082], [5.847, 0.204, 21.032], [1.248, 5.854, 16.029], [5.562, 3.777, 20.986], [1.48, 8.784, 20.389], [4.274, 0.208, 18.393], [9.223, 7.207, 24.602], [4.888, 1.911, 19.226], [0.159, 7.208, 23.077], [5.41, 7.206, 23.082], [2.823, 5.456, 24.178], [2.822, 1.958, 24.18], [3.972, 7.206, 24.606], [6.609, 2.017, 20.465], [2.823, 8.955, 24.18], [6.815, 1.957, 22.599], [6.779, 0.207, 24.552], [4.198, 7.57, 18.906], [3.011, 5.224, 16.372], [6.952, 3.179, 14.782], [7.734, 0.673, 17.283], [7.477, 5.285, 16.64], [7.995, 0.825, 15.112], [0.096, 5.322, 18.856], [5.253, 8.862, 14.385], [0.632, 8.314, 18.658], [0.842, 1.076, 17.339], [5.325, 7.513, 16.954], [2.443, 1.669, 12.51], [2.435, 8.327, 15.003], [4.284, 3.852, 19.058], [0.944, 2.244, 16.083], [7.194, 9.486, 14.443], [8.781, 8.768, 20.265], [1.338, -0.498, 16.646], [8.025, 1.782, 12.73], [7.376, 7.186, 16.873], [1.282, 4.528, 12.795], [0.53, 4.227, 14.59], [9.605, 0.371, 17.397], [9.617, 2.88, 14.442], [7.312, 7.155, 18.931], [4.065, 8.28, 15.661], [9.635, 5.599, 14.377], [5.495, 9.184, 18.87], [4.023, 9.859, 16.597]]}, "run_times": ["melt and quench of 2 cells with the learned potential PET-MAD, 64 runs (172 atoms): 2,809 to 6,011 s each on 4 vCPUs (AMD EPYC, Intel Xeon).", "r²SCAN relaxation, 128 runs (172 atoms): 131 to 934 s each on 16 vCPUs (AMD EPYC, Intel Xeon).", "HSE06 single point, 4 runs (172 atoms): 763 to 1,164 s each on 16 vCPUs (Intel Xeon)."]}